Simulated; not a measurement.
{"formula": "GaVO4", "space_group": "Cmcm", "property": "core-level binding energy in X-ray photoemission", "of": {"line": "O 1s"}, "method": {"name": "HSE06 without the valence electrons' spin–orbit coupling, with a core electron taken out of one atom in a supercell of 96 atoms, and the valence electrons relaxed (ΔSCF)", "program": "dft", "known_error": "In our tests without moments, this calculation in HSE06 missed 25 measured lines of B to Ti by 0.45 eV on average, mostly on the low side."}, "notes": ["The hole leaves the supercell charged. The DFT code adds 0.49 eV for its periodic images, with the electrons' permittivity of 4.0 to 4.4 that it gives in r²SCAN.", "Counted from the valence band's top, an energy tells as much of that top as of the atom's charge, and a spectrum that is counted from the Fermi level would lie higher.", "The sites of O are numbered as the structure lists them, and a value without a site is the mean over its atoms.", "The energies are the calculation's own, with no measured line to set their scale. In the supercell, the DFT code's search for a lower state of the electrons was off. Satellites, vibrations and surfaces are left out.", "The remaining notes are on the crystal's structure and ground state.", "In our tests on thirteen oxides of pentavalent V, the gap in r²SCAN was from 13% narrower than the measured one to 30% wider, and more often wider."], "structure": {"cell": {"a": 5.576, "b": 8.194, "c": 6.017}, "sites": [["Ga", "4a", 0, 0, 0], ["V", "4c", 0, 0.3579, 0.25], ["O", "8f", 0, 0.238, 0.0297], ["O", "8g", 0.2338, 0.9794, 0.25]], "relaxed_in": "r²SCAN", "starting_structure": "a calculated one from the Alexandria database"}, "values": {"binding_energy_from_the_valence_band_top_eV": 526.74, "binding_energy_from_the_valence_band_top_by_site_eV": {"O1": 526.71, "O2": 526.77}, "counted_from": "the valence band's top"}, "ground_state": {"method": "r²SCAN", "program": "dft", "energy_above_hull_meV_per_atom": 0, "magnetic_order": "none"}, "notes_on_the_results": {"notes": ["The same calculation in plain r²SCAN gives a mean of 528.16 eV. Part of that difference is the core's own, and alike in all of the element's crystals."]}, "run_times": {"this_property": ["HSE06 single point (12 atoms, 32 k-points): 7 s on 16 vCPUs (AMD EPYC).", "r²SCAN DFPT permittivity and Born charges with their ground state (12 atoms, 60 k-points, further k-points of its own for the field's response): 5 s on 16 vCPUs (AMD EPYC).", "pydefect, image-charge correction: 2 s on 4 vCPUs (Intel Xeon).", "HSE06 ΔSCF core-level binding energy from a ground state and a spin-polarised core-hole run, 2 runs (96 atoms, 4 k-points): 11 to 15 min each on 32 vCPUs (AMD EPYC).", "r²SCAN single point (12 atoms, 32 k-points): 4 s on 4 vCPUs (AMD EPYC).", "r²SCAN ΔSCF core-level binding energy from a ground state and a spin-polarised core-hole run, 2 runs (96 atoms, 4 k-points): 53 to 73 s each on 16 vCPUs (AMD EPYC).", "Together these used 14 vCPU-hours."]}}